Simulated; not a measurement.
{"formula": "Y5Al4", "space_group": "C2/m", "property": "orbital make-up of the electronic states", "method": {"name": "r²SCAN, with Löwdin's projections of the states", "program": "our DFT code", "known_error": "In our tests on 61 crystals, our DFT code and VASP agreed within 0.05 eV on a centre and 1 point on a share nine times in ten, but another choice of orbitals often changes a share by 10 to 60% of itself, and typically moves a centre by 0.1 eV, or by 0.3 for an early metal's d and 0.7 for a metal's p."}, "notes": ["Our DFT code projects the states on free atoms' orbitals, made orthogonal by Löwdin's method, and our own script averages over energy, so counts and shares are approximate.", "A shell's centre is the mean energy of the middle 80% of its filled states, over all its element's atoms, and its marks are the means around their 10% and 90% points. Its count includes its share of the bonds, so a formally empty shell has one too.", "Energies are from the Fermi level, and states are counted down to −17 eV. A shell may have gaps between its marks, so its centre is a mean and needn't be a level. Weight in a distant band can pull a mark far out, and the centre too.", "Densities of states are of both spins, and are converged to about 5%, except beside narrow peaks and in dips. Those at the Fermi level are averaged over about 0.1 eV, so beside a steep edge they take in its tail.", "The rest of the states lies in shells that aren't named, such as most elements' outer s, or in no orbital, as between the atoms. Most metals' empty p shells aren't projected on, so their neighbours' counts and shares take in part of that weight.", "The d shell of Y is wide enough to take in part of the neighbours' states, so its weight in the filled states and at the Fermi level can be too high."], "caution": "The crystal's structure or ground state is in some doubt; see the notes after the results.", "structure": {"cell": {"a": 10.913, "b": 4.598, "c": 10.236, "beta": 113.28}, "sites": [["Y", "2a", 0, 0, 0], ["Y", "4i", 0.0981, 0, 0.3927], ["Y", "4i", 0.2455, 0, 0.823], ["Al", "4i", 0.3846, 0, 0.3881], ["Al", "4i", 0.4459, 0, 0.1639]], "relaxed_in": "r²SCAN", "starting_structure": "a calculated one from the Alexandria database"}, "values": {"filled_shells": {"Y 4d": {"electrons_per_atom": 2.0, "centre_eV": -1.33, "lower_mark_eV": -4.2, "upper_mark_eV": -0.3}, "Al 3p": {"electrons_per_atom": 2.5, "centre_eV": -1.68, "lower_mark_eV": -4.4, "upper_mark_eV": -0.5}}, "states_at_the_fermi_level_per_eV_per_atom": 0.51, "mean_states_per_eV_per_atom_in_ranges_from_the_fermi_level": {"−1.5 to 0 eV": 0.91, "−0.3 to 0 eV": 0.58, "0 to 0.3 eV": 0.64, "0 to 1.5 eV": 0.73}, "shares_at_the_fermi_level_percent": {"Y 4d": 71, "Al 3p": 22, "the rest": 7}, "states_at_the_fermi_level_per_eV_per_atom_of_its_element": {"Y 4d": 0.65, "Al 3p": 0.25}}, "ground_state": {"method": "r²SCAN", "program": "our DFT code", "energy_above_hull_meV_per_atom": 20, "magnetic_order": "ferromagnetic"}, "notes_on_the_results": {"notes": ["Within 1.5 eV of the Fermi level the density of states, per eV and atom and averaged over about 0.1 eV, is highest (1.37) at −0.65 eV. It stays above half of that from −1.18 to −0.23 eV. Within 1.5 eV of the Fermi level it is lowest (0.51) at the Fermi level.", "The remaining notes are on the crystal's structure and ground state.", "DFT often gives a metal weak moments that the real one lacks, so this one's may not be real."]}, "run_times": {"this_property": ["Our DFT code, r²SCAN single point with density of states, 2 runs (9 atoms, 9×9×9 k-mesh, 16×16×16 k-mesh for the density of states, spin-polarised): 2.6 to 3.5 min each on 16 vCPUs (AMD EPYC)."]}}